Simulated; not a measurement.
{"formula": "Cs3Ag2UBr9", "space_group": "P-3m1", "property": "band gap", "method": {"name": "HSE06, without phonons or spin–orbit coupling", "program": "dft", "known_error": "We have no test on such magnets, and in our tests on four magnetic dioxides of actinides HSE06 missed the measured gap by 0.3 eV on average."}, "notes": ["Whether the gap is direct is judged in the zone of the magnetic cell, which is twice as large as the crystal's primitive cell and folds its bands.", "HSE06 with spin–orbit coupling isn't set up here for magnets.", "Spin–orbit coupling, which is left out, splits a partly filled f shell, and may change this gap markedly.", "The remaining notes are on the crystal's structure and ground state.", "The ground state's moments on uranium are the spins alone, without the orbital moments that spin–orbit coupling brings. The real moments on uranium, and their order, may be quite different, or they may vanish.", "r²SCAN+U can choose the wrong magnetic order, or give one to a crystal that really has none."], "caution": "Some of these results are doubtful; see the notes after them.", "values": {"band_gap_eV": 1.81, "gap_type": "indirect", "least_direct_gap_eV": 1.87, "band_gap_with_spin_orbit_eV": null, "sizes_of_the_largest_moments_within_atomic_spheres_μB": {"U": 1.94}}, "structure": {"cell": {"a": 7.993, "c": 9.919}, "sites": [["Cs", "1a", 0, 0, 0], ["Cs", "2d", "1/3", "2/3", 0.2886], ["Ag", "2d", "1/3", "2/3", 0.8556], ["U", "1b", 0, 0, 0.5], ["Br", "3e", 0.5, 0, 0], ["Br", "6i", 0.1648, 0.8352, 0.6625]], "relaxed_in": "r²SCAN+U (U = 1 eV on uranium)", "starting_structure": "a calculated one from the Alexandria database"}, "ground_state": {"method": "r²SCAN+U", "program": "dft", "energy_above_hull_meV_per_atom": 27, "band_gap_eV": 0.74, "band_gap_with_spin_orbit_eV": 0.61, "magnetic_order": "antiferromagnetic"}, "notes_on_the_results": {"notes": ["HSE06's state is the lower of two that were found with the d or f orbitals filled differently, by 2 meV per atom.", "The remaining notes are on the crystal's structure and ground state.", "The spins lie 8.0 Å or more apart and hardly couple, so they would be paramagnetic at all but the lowest temperatures.", "The ground state's band edges weren't searched for again with spin–orbit coupling, so its gap with that may be too wide."]}, "run_times": {"this_property": ["HSE06 single point with band energies, 2 runs (30 atoms, 9 k-points, bands at 6 k-points, spin-polarised): 63 to 95 min each on 32 vCPUs (Intel Xeon).", "PBEsol+U single point, 2 runs (30 atoms, 4 k-points, spin-polarised): 83 s to 1.8 min each on 4 vCPUs (Intel Xeon).", "PBEsol+U search for the lowest filling of the orbitals (30 atoms, 4 k-points, spin-polarised, light settings): 14 min on 4 vCPUs (Intel Xeon).", "Together these used 85 vCPU-hours."]}}